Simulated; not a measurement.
{"formula": "Sc4AuGa3", "space_group": "Pmm2", "property": "plasma frequency and Fermi velocity", "method": {"name": "r²SCAN", "program": "The DFT code and BoltzTraP2 26.3.1", "known_error": "In our tests on 28 metals, its plasma frequencies missed the measured ones by 13% in the median and were mostly too high, most of all in the magnets Fe and FeSn, at 1.7 and 2.6 times the measured."}, "notes": ["BoltzTraP2 interpolated the bands from 576 irreducible k-points. The sums over the Fermi surface are at 300 K, without spin–orbit coupling. The plasma frequency is Drude's, unscreened. All electrons are taken to have one mean free path λ, which isn't calculated. Correlations that make electrons heavier are left out.", "These are the figures of the magnetic order that is given, and can change much with that order."], "caution": "The crystal's structure or ground state is in some doubt; see the notes after the results.", "values": {"plasma_frequency_eV": 3.18, "rms_fermi_velocity_1e5_m_per_s": 3.45, "resistivity_times_mean_free_path_1e-16_ohm_m2": 18.2, "lowest_plasma_frequency_eV": 1.9, "highest_plasma_frequency_eV": 4.5, "resistivity_times_mean_free_path_along_best_axis_1e-16_ohm_m2": 9.94, "resistivity_times_mean_free_path_along_worst_axis_1e-16_ohm_m2": 46.9, "spin_polarisation_of_current_percent": 6}, "structure": {"cell": {"a": 3.624, "b": 4.158, "c": 10.488}, "sites": [["Sc", "1a", 0, 0, 0], ["Sc", "1b", 0, 0.5, 0.2957], ["Sc", "1c", 0.5, 0, 0.5052], ["Sc", "1d", 0.5, 0.5, 0.7921], ["Au", "1a", 0, 0, 0.7307], ["Ga", "1b", 0, 0.5, 0.5634], ["Ga", "1c", 0.5, 0, 0.2257], ["Ga", "1d", 0.5, 0.5, 0.0708]], "relaxed_in": "r²SCAN", "starting_structure": "a calculated one from the Alexandria database"}, "ground_state": {"method": "r²SCAN", "program": "dft", "energy_above_hull_meV_per_atom": 17, "magnetic_order": "ferromagnetic", "kind_of_order_is_decided_in_this_method": false}, "notes_on_the_results": {"notes": ["The plasma frequency is 4.50 eV along a, 2.56 along b and 1.90 along c, with a root mean square of 3.18.", "The resistivity times λ is 9.94 × 10⁻¹⁶ Ω m² along a, 23.4 along b and 46.9 along c, with a harmonic mean of 18.2.", "The mean plasma frequency is 2.32 eV for the majority spin and 2.18 eV for the minority spin, which add in squares. In these sums the two spins have 0.39 and 0.25 states per eV and atom, with root-mean-square velocities of 3.23 and 3.78 × 10⁵ m/s. With one relaxation time, the current's spin polarisation is 6%, in favour of the majority spin.", "The remaining notes are on the crystal's structure and ground state.", "The magnetic order is undecided, since the lowest states are too close to rank with confidence. DFT often gives a metal weak moments that the real one lacks, so this one's may not be real."]}, "run_times": {"this_property": ["r²SCAN single point with band energies, 5 runs (8 atoms, 560 k-points, spin-polarised): from 23 s (bands at 240 k-points) to 56 s (bands at 320 k-points) on 16 vCPUs (AMD EPYC), summing to 3.8 min.", "BoltzTraP2, band interpolation and Boltzmann transport, 3 runs (8 atoms, 18 bands): from 5 s (90 irreducible k-points) to 7 s (576 irreducible k-points) on 4 vCPUs (Intel Xeon), summing to 17 s.", "Together these used 62 vCPU-minutes."]}}